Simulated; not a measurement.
{"formula": "Sr2ZnN2", "space_group": "I4/mmm", "property": "electronic permittivity and Born charges", "method": {"name": "HSE06 perturbation theory, with the ions held, on the structure from r²SCAN", "program": "dft", "known_error": "In our tests of HSE06 on 19 crystals without moments, the electronic permittivity was typically 2% from the measured one, and at worst 35% too low."}, "notes": ["The indices and the reflectance, at normal incidence, hold well below the gap and above the vibrations, and the polarisability is by Clausius and Mossotti's relation. A single permittivity is a mean over directions, and the single index and the reflectance follow from the mean electronic permittivity. The principal indices are listed lowest first, and the birefringence is their spread.", "Tensors have x along a and y in the plane of a and b, and a Born tensor is that of the atom at its site's listed position, with a row for each direction of the field.", "The structure's stability wasn't tested in HSE06.", "The remaining notes are on the crystal's structure and ground state.", "The gap in r²SCAN is typically 20 to 30% too narrow, by our tests."], "caution": "Some of these results are doubtful; see the notes after them.", "structure": {"cell": {"a": 3.853, "c": 12.778}, "sites": [["Sr", "4e", 0, 0, 0.3415], ["Zn", "2a", 0, 0, 0], ["N", "4e", 0, 0, 0.1424]], "relaxed_in": "r²SCAN", "starting_structure": "a measured one from the Crystallography Open Database"}, "values": {"electronic_permittivity": 5.18, "refractive_index": 2.28, "principal_refractive_indices": [2.149, 2.149, 2.512], "birefringence": 0.363, "reflectance_below_the_gap": 0.152, "electronic_polarisability_Å3_per_formula_unit": 13.2, "electronic_permittivity_tensor": [[4.62, 0, 0], [0, 4.62, 0], [0, 0, 6.31]], "born_charges_e": [{"site": "Sr", "mean": 2.46, "tensor": [[2.39, 0, 0], [0, 2.39, 0], [0, 0, 2.61]]}, {"site": "Zn", "mean": 0.68, "tensor": [[-0.11, 0, 0], [0, -0.11, 0], [0, 0, 2.28]]}, {"site": "N", "mean": -2.8, "tensor": [[-2.33, 0, 0], [0, -2.33, 0], [0, 0, -3.74]]}]}, "ground_state": {"method": "r²SCAN", "program": "dft", "energy_above_hull_meV_per_atom": 0, "magnetic_order": "none"}, "notes_on_the_results": {"notes": ["Where the gap without exact exchange is narrow or closed, as it is here, HSE06's electronic permittivity can be far off."]}, "run_times": {"this_property": ["HSE06 single point (5 atoms, 100 k-points): 16 s on 16 vCPUs (AMD EPYC).", "HSE06 DFPT permittivity and Born charges with their ground state (5 atoms, 100 k-points, 240-point k-mesh for the field's response in a reduced basis, 3×3×3 k-mesh for the exact exchange in that response): 6.1 min on 32 vCPUs (AMD EPYC).", "Together these used 3.3 vCPU-hours."]}}